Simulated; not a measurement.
{"material": "amorphous SiO₂/largely crystalline HfO₂ with an oxide layer of 75% Te and 25% Ga", "family": "dipole layers between amorphous silica and largely crystalline hafnia", "design": {"dopant": "Ga", "codopant": "Te", "share": 75}, "added_cations_1e14_per_cm2": {"Ga": 1.81, "Te": 5.44}, "method": "Learned potentials made this structure. NEP89 quenched the two films, and PET-MAD relaxed them, and then, with every mass set to 25 u, melted the middle of the stack at 5000 K, held it at 3200 K for 4.5 ps, cooled it to 1400 K in 9 ps and then to 100 K, and relaxed it. r²SCAN at 500 eV (PAW, Γ point, dipole correction) then relaxed it for up to 12 steps, towards 0.12 eV/Å. Atoms tagged 0 stayed where the potentials put them, and those tagged 2 moved as one body. The undoped stacks' and crystalline oxides' values were calculated beforehand in the DFT code, with the same PAW files. A threshold shift is the vacuum step of a blank, which is the same stack with a layer of HfO₂, less this stack's.", "check_against_measurements": "This method missed its check: for six elements, differences between mean shifts were 0.32 V off, where 0.25 was allowed and predicting no change gives 0.44. That supports a large change's direction, and not its size. The other quantities are unchecked. No measured shift was compared for Ga. No measured shift was compared for Te.", "limits": "There is no silicon channel, gate metal or fixed charge, and the layer was put at the interface by hand. The potentials have no explicit long-range electrostatics. PET-MAD's energies favour large dipoles more than r²SCAN's do, so it probably exaggerates differences between layers. The slab's free faces can set its gap. The melt's height is fixed by an assumed volume for each oxide, which the added thickness mostly repeats.", "note": "This is one small glass. Its step scatters from glass to glass by 0.6 to 1.2 V, depending on the layer, so only the mean of many is a prediction. A state's shares are as the DFT code divides it among the atoms, and another division would give other shares.", "zero_of_the_shifts": "The blank only adds HfO₂ to HfO₂, which should shift nothing, yet its vacuum step lies 0.26 ± 0.05 V from that of the stack with no layer, for an unknown cause. So the zero of these shifts is unsure by about that much, and those from the blank were mostly more negative than the measured ones.", "threshold_shift_of_all_cells_V": {"mean": -0.64, "standard_error": 0.068, "cells": 127, "mean_from_the_stack_with_no_layer": -0.374}, "r2SCAN": {"vacuum_step_hafnia_less_silica_eV": -1.52, "slab_gap_eV": 3.368, "highest_filled_state_shares": {"Si": 0.01, "O": 0.89, "Hf": 0.0, "Te": 0.1, "Ga": 0.0}, "lowest_empty_state_shares": {"Si": 0.01, "O": 0.44, "Hf": 0.03, "Te": 0.52, "Ga": 0.01}, "threshold_shift_V": 0.012, "largest_force_left_eV_per_angstrom": 0.051, "dopants": {"Ga": {"effective_coordination_number": 4.39, "oxygen_bond_angstrom": 1.891, "share_of_its_oxygens_on_Si": 0.11, "share_of_its_oxygens_on_Hf": 0.67}, "Te": {"effective_coordination_number": 3.13, "oxygen_bond_angstrom": 1.919, "share_of_its_oxygens_on_Si": 0.28, "share_of_its_oxygens_on_Hf": 0.44}}, "Si_O_Si_bridges": 45, "oxygens_on_one_Si": 6, "O_O_bonds": 0}, "structure_from_the_learned_potentials": {"cell_angstrom": [10.5, 10.5, 30.0], "elements": "Si O O O O O O Si O Si O O Si O Si Si O O O O O O O Si O Si Si Si O Si O O Si O Si O O O Si Si O O O O O O Si Si O O O O O O Si Si O O O O O Si Si O O O O Si O Si O Si O Hf Hf O Hf Hf Hf O O Hf Hf O O Hf Hf O Hf O O O O O O O Hf O Hf Hf O O O Hf O O O O O O Hf O O Hf O O O Hf O O O Hf O O O Hf O Hf O O O O O O O Hf Hf O Hf Hf O O O O O Te O O Te O O Ga O O O Ga Te O O Te Te Te O O O O O", "tags": "00010101010100010110011010101001110000010110100111100011001011001011111012222121222122121121212221111221221122111111122222211221112121211221211111111111111111111111111", "positions_angstrom": [[4.192, 7.309, 6.487], [10.113, 2.678, 7.163], [5.676, 0.878, 5.365], [4.424, 4.979, 12.354], [7.445, 2.252, 6.87], [3.938, 7.699, 12.84], [2.158, 2.069, 6.642], [5.332, 8.304, 12.172], [2.629, 6.923, 6.259], [0.182, 2.45, 12.308], [1.363, 6.406, 8.588], [2.451, 5.751, 10.876], [7.486, 5.762, 8.821], [6.693, 7.176, 8.708], [5.198, 10.013, 6.184], [8.637, 0.255, 9.987], [8.448, 8.192, 6.62], [7.839, 5.586, 10.441], [9.045, 7.856, 11.373], [10.499, 6.681, 6.22], [5.989, 3.708, 5.497], [3.589, 3.351, 10.465], [1.071, 8.041, 10.794], [3.377, 1.341, 7.437], [10.03, 10.38, 15.596], [1.363, 6.176, 6.96], [9.889, 10.429, 13.988], [5.959, 2.256, 6.247], [5.85, 9.694, 12.797], [1.162, 3.162, 7.323], [6.44, 9.789, 7.205], [9.233, 5.709, 12.85], [1.229, 6.521, 10.181], [10.023, 10.268, 10.728], [8.837, 1.728, 7.468], [5.156, 6.067, 6.128], [8.263, 9.516, 9.023], [6.666, 4.734, 7.867], [5.213, 7.354, 9.325], [10.25, 4.98, 13.912], [4.788, 8.552, 5.581], [9.166, 4.327, 14.98], [4.813, 5.844, 9.888], [4.737, 2.256, 7.347], [7.491, 0.281, 11.103], [1.644, 3.34, 8.879], [6.424, 5.077, 6.273], [7.085, 0.249, 12.653], [6.493, 3.071, 10.557], [9.183, 2.648, 11.682], [0.582, 3.821, 13.128], [8.926, 6.031, 8.138], [8.643, 1.626, 9.075], [3.774, 10.405, 6.853], [4.735, 6.296, 13.285], [9.076, 6.233, 11.316], [4.245, 7.67, 8.085], [7.83, 5.786, 5.773], [5.21, 8.407, 10.553], [1.404, 4.589, 6.637], [0.081, 9.221, 13.09], [10.342, 8.862, 11.51], [8.938, 6.659, 6.627], [8.978, 0.225, 6.855], [8.296, 10.319, 13.631], [2.813, 1.052, 8.934], [10.402, 5.705, 10.578], [2.375, 2.376, 9.935], [1.355, 2.098, 11.192], [3.839, 4.924, 10.821], [6.172, 6.981, 12.748], [8.029, 9.513, 7.413], [9.38, 7.188, 19.022], [9.509, 1.425, 24.208], [4.261, 9.259, 23.107], [0.762, 7.82, 24.632], [6.01, 1.424, 24.209], [0.66, 3.15, 18.924], [9.509, 6.675, 24.207], [4.153, 9.499, 20.993], [2.511, 8.142, 22.815], [7.758, 9.262, 23.111], [2.51, 6.671, 24.204], [0.882, 1.564, 20.282], [0.756, 5.379, 24.574], [0.76, 4.008, 23.106], [9.478, 5.745, 20.553], [7.755, 5.381, 24.581], [2.562, 0.317, 20.482], [0.723, 9.541, 20.938], [7.761, 2.574, 24.634], [7.924, 9.529, 20.81], [6.01, 2.894, 22.819], [0.784, 6.792, 20.674], [7.761, 7.823, 24.635], [4.259, 7.82, 24.633], [7.758, 4.011, 23.109], [4.342, 4.251, 20.945], [7.601, 8.244, 19.216], [6.027, 0.475, 20.527], [2.484, 6.757, 18.785], [2.51, 2.892, 22.814], [4.258, 2.57, 24.633], [4.234, 8.178, 19.273], [7.755, 0.132, 24.583], [9.498, 0.172, 22.624], [4.956, 0.189, 16.533], [5.999, 7.034, 19.002], [0.762, 2.57, 24.632], [2.505, 0.167, 22.622], [2.464, 5.52, 20.491], [4.174, 6.743, 20.728], [4.515, 5.833, 14.795], [4.376, 3.007, 19.291], [4.239, 1.58, 20.776], [0.839, 4.647, 17.284], [3.353, 1.324, 18.528], [0.76, 9.258, 23.106], [9.508, 8.146, 22.819], [6.005, 0.171, 22.623], [0.756, 0.129, 24.576], [4.26, 4.009, 23.106], [2.506, 5.417, 22.622], [6.09, 1.857, 18.981], [7.84, 3.6, 17.177], [6.01, 6.672, 24.208], [6.004, 5.42, 22.621], [5.995, 5.69, 20.531], [7.325, 8.862, 17.212], [0.695, 4.274, 20.914], [4.26, 0.129, 24.579], [6.015, 4.355, 18.895], [6.011, 8.145, 22.82], [9.448, 4.334, 19.067], [9.497, 5.421, 22.622], [7.761, 3.004, 19.307], [9.607, 0.403, 20.437], [9.509, 2.896, 22.819], [2.51, 1.422, 24.206], [0.77, 8.131, 19.126], [4.259, 5.378, 24.577], [7.702, 6.797, 20.818], [7.688, 4.258, 20.948], [7.88, 1.539, 20.748], [5.86, 9.527, 19.218], [1.76, 6.147, 16.568], [4.189, 4.188, 17.046], [2.467, 9.392, 18.999], [8.809, 5.203, 16.672], [0.734, 5.936, 14.784], [6.637, 1.744, 13.071], [10.067, 0.536, 17.286], [0.689, 7.591, 17.071], [9.326, 1.752, 18.632], [0.092, 1.286, 13.428], [6.08, 4.426, 16.866], [7.307, 3.323, 12.12], [2.525, 3.895, 19.195], [3.176, 1.983, 15.621], [5.734, 8.959, 16.194], [3.955, 3.79, 15.143], [2.907, 0.583, 16.837], [5.784, 3.431, 15.225], [7.065, 5.926, 16.378], [1.08, 1.611, 17.411], [9.9, 9.764, 18.669], [4.372, 8.121, 17.187]]}, "structure_after_r2SCAN": {"cell_angstrom": [10.5, 10.5, 30.0], "elements": "Si O O O O O O Si O Si O O Si O Si Si O O O O O O O Si O Si Si Si O Si O O Si O Si O O O Si Si O O O O O O Si Si O O O O O O Si Si O O O O O Si Si O O O O Si O Si O Si O Hf Hf O Hf Hf Hf O O Hf Hf O O Hf Hf O Hf O O O O O O O Hf O Hf Hf O O O Hf O O O O O O Hf O O Hf O O O Hf O O O Hf O O O Hf O Hf O O O O O O O Hf Hf O Hf Hf O O O O O Te O O Te O O Ga O O O Ga Te O O Te Te Te O O O O O", "tags": "00010101010100010110011010101001110000010110100111100011001011001011111012222121222122121121212221111221221122111111122222211221112121211221211111111111111111111111111", "positions_angstrom": [[4.192, 7.309, 6.487], [10.113, 2.678, 7.163], [5.676, 0.878, 5.365], [4.445, 4.928, 12.306], [7.445, 2.252, 6.87], [3.951, 7.642, 12.864], [2.158, 2.069, 6.642], [5.328, 8.251, 12.175], [2.629, 6.923, 6.259], [0.176, 2.344, 12.227], [1.363, 6.406, 8.588], [2.461, 5.718, 10.87], [7.486, 5.762, 8.821], [6.693, 7.176, 8.708], [5.198, 10.013, 6.184], [8.63, 0.255, 9.976], [8.448, 8.192, 6.62], [7.83, 5.548, 10.424], [9.054, 7.815, 11.304], [10.499, 6.681, 6.22], [5.989, 3.708, 5.497], [3.59, 3.322, 10.446], [1.085, 8.012, 10.713], [3.377, 1.341, 7.437], [10.077, 10.14, 15.441], [1.363, 6.176, 6.96], [9.93, 10.298, 13.859], [5.959, 2.256, 6.247], [5.853, 9.638, 12.797], [1.162, 3.162, 7.323], [6.44, 9.789, 7.205], [9.211, 5.646, 12.794], [1.238, 6.475, 10.17], [10.014, 10.25, 10.704], [8.837, 1.728, 7.468], [5.156, 6.067, 6.128], [8.263, 9.516, 9.023], [6.666, 4.734, 7.867], [5.213, 7.354, 9.325], [10.27, 4.868, 13.766], [4.788, 8.552, 5.581], [9.23, 4.12, 14.804], [4.813, 5.83, 9.859], [4.737, 2.256, 7.347], [7.448, 0.248, 11.053], [1.644, 3.34, 8.879], [6.424, 5.077, 6.273], [7.102, 0.168, 12.609], [6.467, 3.023, 10.618], [9.162, 2.528, 11.634], [0.609, 3.739, 12.966], [8.926, 6.031, 8.138], [8.643, 1.626, 9.075], [3.774, 10.405, 6.853], [4.754, 6.224, 13.255], [9.075, 6.193, 11.272], [4.245, 7.67, 8.085], [7.83, 5.786, 5.773], [5.186, 8.388, 10.564], [1.404, 4.589, 6.637], [0.168, 9.126, 12.982], [10.355, 8.815, 11.417], [8.938, 6.659, 6.627], [8.978, 0.225, 6.855], [8.344, 10.167, 13.499], [2.813, 1.052, 8.934], [10.413, 5.658, 10.563], [2.376, 2.354, 9.915], [1.352, 1.994, 11.132], [3.849, 4.895, 10.782], [6.182, 6.924, 12.718], [8.029, 9.513, 7.413], [9.355, 6.964, 18.743], [9.489, 1.164, 23.898], [4.242, 8.998, 22.797], [0.743, 7.559, 24.322], [5.99, 1.162, 23.899], [0.65, 2.939, 18.629], [9.489, 6.414, 23.897], [4.13, 9.25, 20.688], [2.491, 7.881, 22.505], [7.739, 9.0, 22.801], [2.491, 6.41, 23.894], [0.877, 1.315, 19.986], [0.737, 5.118, 24.264], [0.74, 3.747, 22.796], [9.45, 5.516, 20.256], [7.735, 5.12, 24.271], [2.553, 0.086, 20.177], [0.7, 9.288, 20.648], [7.741, 2.313, 24.324], [7.898, 9.288, 20.514], [5.991, 2.633, 22.509], [0.769, 6.537, 20.381], [7.742, 7.562, 24.325], [4.24, 7.559, 24.323], [7.739, 3.75, 22.799], [4.341, 3.996, 20.636], [7.568, 8.012, 18.921], [6.009, 0.238, 20.226], [2.476, 6.52, 18.507], [2.49, 2.63, 22.504], [4.238, 2.31, 24.323], [4.208, 7.938, 18.993], [7.736, -0.129, 24.273], [9.478, -0.089, 22.314], [4.95, -0.069, 16.201], [5.969, 6.799, 18.708], [0.743, 2.309, 24.322], [2.486, -0.094, 22.312], [2.451, 5.269, 20.198], [4.151, 6.494, 20.444], [4.512, 5.701, 14.74], [4.366, 2.769, 18.967], [4.214, 1.336, 20.465], [0.855, 4.476, 17.049], [3.394, 1.064, 18.19], [0.741, 8.997, 22.796], [9.489, 7.885, 22.509], [5.986, -0.09, 22.313], [0.737, -0.132, 24.266], [4.24, 3.748, 22.796], [2.487, 5.156, 22.312], [6.081, 1.617, 18.691], [7.821, 3.37, 16.89], [5.991, 6.411, 23.898], [5.984, 5.159, 22.311], [5.971, 5.447, 20.233], [7.292, 8.641, 16.924], [0.665, 4.022, 20.6], [4.241, -0.132, 24.269], [6.011, 4.125, 18.593], [5.991, 7.884, 22.51], [9.415, 4.117, 18.756], [9.478, 5.16, 22.312], [7.74, 2.761, 19.012], [9.593, 0.175, 20.169], [9.49, 2.635, 22.509], [2.49, 1.161, 23.896], [0.738, 7.913, 18.866], [4.24, 5.117, 24.268], [7.672, 6.56, 20.521], [7.673, 4.014, 20.645], [7.863, 1.302, 20.455], [5.835, 9.293, 18.923], [1.781, 5.983, 16.352], [4.181, 3.9, 16.817], [2.441, 9.164, 18.703], [8.807, 4.976, 16.472], [0.753, 5.831, 14.608], [6.705, 1.656, 13.08], [10.099, 0.334, 17.081], [0.701, 7.417, 16.83], [9.332, 1.543, 18.366], [0.098, 1.198, 13.367], [6.068, 4.222, 16.586], [7.331, 3.24, 12.15], [2.515, 3.638, 18.923], [3.194, 1.769, 15.303], [5.708, 8.696, 15.911], [3.9, 3.62, 14.919], [2.921, 0.362, 16.502], [5.724, 3.287, 14.923], [7.084, 5.705, 16.134], [1.107, 1.415, 17.139], [9.87, 9.541, 18.42], [4.335, 7.916, 16.915]]}, "run_times": ["melt and quench of 2 cells with the learned potential PET-MAD, 64 runs (167 atoms): 2,304 to 5,700 s each on 4 vCPUs (AMD EPYC, Intel Xeon).", "r²SCAN relaxation, 128 runs (167 atoms): 124 to 1,288 s each on 16 vCPUs (AMD EPYC, Intel Xeon).", "HSE06 single point, 3 runs (167 atoms): 437 to 602 s each on 16 vCPUs (AMD EPYC)."]}